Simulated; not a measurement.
{"formula": "K3AlF6", "space_group": "I4/m", "property": "relaxed structure and ground state", "method": {"name": "r²SCAN+D3", "program": "dft", "in_general": "The crystal is relaxed with density functional theory in a plane-wave PAW code, using r²SCAN+D3, with spin. That is r²SCAN, a meta-GGA functional, with the D3(BJ) correction for dispersion forces. DFT starts from a learned potential's guess (PET-MAD or PET-OMat) where that lies near the starting structure, and from the starting structure too where the guess goes far. A few collinear magnetic orders are tried wherever a moment survives, and the relaxation keeps the starting symmetry unless such an order lowers it. All this is at 0 K, for perfectly ordered crystals, without zero-point energy, spin–orbit coupling or a Hubbard U. D3 adds an attraction between pairs of atoms, whose strength goes by their elements and their numbers of neighbours. It is used with Becke–Johnson damping and without its three-body term. D4 has one, but its pair terms differ too, since they depend on charges and have other fitted numbers. In the binding between layers, chains or molecules, that difference outweighed the triples in about half of 38 crystals that we compared. For some elements the pairs' strength can change abruptly with the number of neighbours, which put steps of up to 75 meV per atom in the energies of their measured crystals as we scaled the cells. Such steps turned up with Cr, Mn, Fe, Co, Ni, Ge, Mo, Tc, Ru, Pd, In, Sn, W, Re, Tl and Pb, though seldom with some of them.", "caveats": ["This is β-K₃AlF₆, which is stable only when hot. The form at room temperature is a far larger superstructure, with other rotations of the AlF₆ octahedra."]}, "values": {"volume_Å3_per_atom": 14.82, "density_g_per_cm3": 2.89, "formation_energy_eV_per_atom": -3.474, "band_gap_eV": 7.71, "least_direct_gap_eV": 7.71, "magnetic_order": "none"}, "structure": {"cell": {"a": 13.184, "c": 8.527}, "sites": [["K", "2a", 0, 0, 0], ["K", "4d", 0, 0.5, 0.25], ["K", "8h", 0.2378, 0.4111, 0], ["K", "16i", 0.1052, 0.2166, 0.2274], ["Al", "2b", 0, 0, 0.5], ["Al", "8h", 0.092, 0.6954, 0], ["F", "4e", 0, 0, 0.2901], ["F", "8h", 0.0382, 0.3515, 0], ["F", "8h", 0.0421, 0.8216, 0], ["F", "8h", 0.1392, 0.5692, 0], ["F", "8h", 0.2204, 0.7472, 0], ["F", "8h", 0.3757, 0.5619, 0], ["F", "16i", 0.0935, 0.6973, 0.2132]], "relaxed_in": "r²SCAN+D3", "starting_structure": "a calculated one from the Materials Project", "before_relaxation": {"space_group": "I4/m", "cell": {"a": 13.239, "c": 8.56}, "sites": [["K", "2a", 0, 0, 0], ["K", "4d", 0, 0.5, 0.25], ["K", "8h", 0.2368, 0.412, 0], ["K", "16i", 0.1064, 0.2148, 0.226], ["Al", "2b", 0, 0, 0.5], ["Al", "8h", 0.0927, 0.6957, 0], ["F", "4e", 0, 0, 0.2902], ["F", "8h", 0.0385, 0.3467, 0], ["F", "8h", 0.0479, 0.8236, 0], ["F", "8h", 0.1353, 0.5682, 0], ["F", "8h", 0.2222, 0.7432, 0], ["F", "8h", 0.3762, 0.5618, 0], ["F", "16i", 0.0942, 0.6976, 0.2126]]}}, "notes_on_the_results": {"notes": ["Relaxed K₃AlF₆: space group I4/m, 50 atoms in the primitive cell, 14.82 Å³ per atom, 2.89 g/cm³", "Neighbours: K1 has 6 F (4 at 2.42 and 2 at 2.47 Å) [KF₆ octahedron]. K2 has 12 F (4 at 2.90, 4 at 2.94 and 4 at 2.96 Å) [KF₁₂ cuboctahedron]. K3 has 7 F at 2.46 to 2.75 Å [distorted KF₇ pentagonal bipyramid]. K4 has 11 F at 2.69 to 3.22 Å. Al1 and Al2 have 6 F at 1.78 to 1.83 Å [AlF₆ octahedron]. F1 and F4 have 1 Al at 1.78 to 1.79 Å and 5 K (1 at 2.46 to 2.47 and 4 at 2.96 to 3.22 Å). F2 has 1 Al at 1.82 Å and 5 K (1 at 2.75, 2 at 2.78 and 2 at 2.94 Å). F3 has 1 Al at 1.79 Å and 5 K (1 at 2.42, 2 at 2.79 and 2 at 3.16 Å). F5 has 1 Al at 1.83 Å and 5 K (1 at 2.52, 2 at 2.75 and 2 at 3.10 Å). F6 has 1 Al at 1.83 Å and 4 K (1 at 2.68 and 3 at 2.69 Å). F7 has 1 Al at 1.82 Å and 5 K (1 at 2.50 and 4 at 2.83 to 3.07 Å). The shortest K–Al distance is 3.45 Å and K–K 3.51 Å.", "Formation energy: −3.474 eV per atom, from bcc K (space group Im-3m), fcc Al (space group Fm-3m) and F₂ molecules.", "Magnetism: no moments survive from a start with parallel spins.", "Band gap (r²SCAN+D3): 7.71 eV, direct, at Γ. The valence bands are as high at the zone-boundary point k = (1, 0, 0), to within 0.01 eV. Here k is in the reciprocal axes of the conventional cell."]}, "run_times": {"this_calculation": ["The learned potential PET-MAD, first guess at the structure, which DFT may not use (50 atoms): 13 s on 4 vCPUs (Intel Xeon).", "r²SCAN+D3 single point, 2 runs (50 atoms): 15 s (48 k-points) and 27 s (3×3×3 k-mesh, spin-polarised) on 16 vCPUs.", "r²SCAN+D3 relaxation (50 atoms, 3×3×3 k-mesh, 5 steps): 22 s on 16 vCPUs (AMD EPYC).", "r²SCAN+D3 single point with band energies, 2 runs (50 atoms, 3×3×3 k-mesh): 19 s (bands at 27 k-points) and 20 s (bands at 16 k-points) on 16 vCPUs.", "s-dftd3, D3 dispersion energies at several volumes (50 atoms): 1 s on 4 vCPUs (Intel Xeon).", "Together these used 28 vCPU-minutes."]}}